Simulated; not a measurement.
{"material": "amorphous B₀.₇Al₀.₃O₁.₅ on GaN", "family": "amorphous insulators on GaN and silicon carbide", "design": {"channel": "GaN", "host": "B", "guest": "Al", "share": 0.3, "nitrogen": 0}, "what": "one cell of amorphous B₀.₇Al₀.₃O₁.₅", "formula": "Al15B35O75", "method": "Quenched from the melt with the learned potential PET-MAD, which also gave the vibrations, and relaxed with its cell in r²SCAN (our DFT code). The gap with vibrations is from one snapshot, so its difference from the gap at rest is noisy. A gap is at Γ. It passes over one filled level for every 20 anions, and up to as many empty ones that are spread over fewer than ten atoms. The optical permittivity is from r²SCAN in VASP.", "check_against_measurements": {"summary": "Barriers for holes were compared with 18 photoemission values from three groups, mostly of simple oxides on GaN. A change of insulator within one group's values was 0.63 eV off, against 1.03 eV for predicting no change, but among the metal oxides alone it was hardly better than predicting no change. Barriers for electrons failed the same check (1.6 eV off, no better than no change), and oxynitrides, the interface's own dipole and the other properties are unchecked.", "properties": {"barrier for holes": {"bar": "missed, with an error in a change of 0.63 eV, where 0.5 was allowed and predicting no change gives 1.03", "least_change_taken_as_resolved": "0.65 eV"}}, "failed": {"barrier for electrons": "an error in a change of 1.63 eV, against a bar of 0.50 and 1.60 for predicting no change"}}, "known_limit": "Against 12 measured cases on GaN and SiC, ten of this method's conduction edges were within about 0.8 eV, as often high as low. MgO's was about 3 eV too low, and that of an oxide of Al and Ti 1.5 eV too high. So a change in the barrier for electrons between insulators was no better than predicting none.", "caveats": ["By our own rule, a cell is partly crystallised if its cations' strongest Bragg peak is over half a perfect crystal's. Glassy ones have 0.15 to 0.4 of it, and some lie between.", "The hybrid's gaps of these glasses can miss those of real films by about 2 eV either way. Silica's is 9.9 eV against a measured 8.9 (Afanas'ev and Stesmans, 2000), and MgO's barriers on GaN are 2.3 eV for holes and 0.1 for electrons, against a measured 1.2 and 2.8 (Supardan and colleagues, 2019)."], "quench_ps": 14.4, "partly_crystallised": false, "density_g_cm3": 1.909, "optical_permittivity_zz": 2.147, "gap_ev": {"r2scan": 5.526, "hse06": 6.639, "dielectric_dependent_pbe0": 9.602, "dielectric_dependent_pbe0_with_vibrations": 9.338}, "cations": {"Al": {"anions_around": 4.2, "median_bond_angstrom": 1.779}, "B": {"anions_around": 3.029, "median_bond_angstrom": 1.367}}, "largest_force_left_ev_angstrom": 0.045, "structure_from_learned_potential": {"lattice_angstrom": [[12.046, 0.0, 0.0], [0.0, 12.046, 0.0], [0.0, 0.0, 12.046]], "sites_fractional": [["Al", 0.3958, 0.809, 0.6284], ["O", 0.9199, 0.3357, 0.0787], ["O", 0.9893, 0.5835, 0.4604], ["O", 0.4096, 0.7148, 0.5142], ["B", 0.1814, 0.4244, 0.2682], ["O", 0.1939, 0.7082, 0.3898], ["O", 0.1945, 0.4513, 0.7358], ["Al", 0.8064, 0.2887, 0.3936], ["O", 0.4662, 0.9336, 0.631], ["B", 0.7058, 0.4891, 0.0236], ["B", 0.4527, 0.8345, 0.0286], ["O", 0.8897, 0.3525, 0.876], ["O", 0.6158, 0.3792, 0.8178], ["Al", 0.3673, 0.6308, 0.8116], ["O", 0.3692, 0.3793, 0.096], ["B", 0.1495, 0.0561, 0.2561], ["O", 0.6498, 0.9358, 0.7096], ["O", 0.6991, 0.1614, 0.9062], ["O", 0.1784, 0.9974, 0.1623], ["O", 0.0865, 0.852, 0.4777], ["O", 0.7434, 0.3731, 0.0029], ["B", 0.1604, 0.5445, 0.8005], ["O", 0.1394, 0.4257, 0.1644], ["B", 0.0308, 0.8114, 0.9967], ["O", 0.8159, 0.676, 0.5048], ["B", 0.9007, 0.0532, 0.832], ["O", 0.5598, 0.8375, 0.0651], ["O", 0.1277, 0.4173, 0.3639], ["B", 0.3423, 0.4681, 0.1545], ["O", 0.5222, 0.2958, 0.0123], ["Al", 0.0042, 0.4559, 0.1284], ["B", 0.9726, 0.892, 0.4884], ["O", 0.5026, 0.992, 0.8197], ["Al", 0.1059, 0.1382, 0.8606], ["B", 0.1123, 0.779, 0.3803], ["O", 0.0676, 0.533, 0.8648], ["B", 0.7319, 0.6347, 0.4374], ["B", 0.2869, 0.4736, 0.6485], ["O", 0.3497, 0.5762, 0.1347], ["O", 0.0695, 0.2803, 0.829], ["B", 0.7593, 0.1776, 0.5731], ["B", 0.1374, 0.9959, 0.0558], ["B", 0.8589, 0.3547, 0.981], ["O", 0.689, 0.8326, 0.918], ["O", 0.9787, 0.5584, 0.0344], ["B", 0.7179, 0.032, 0.7039], ["O", 0.9561, 0.3575, 0.6893], ["Al", 0.1813, 0.2986, 0.7127], ["O", 0.3777, 0.3778, 0.4419], ["B", 0.9589, 0.8737, 0.2913], ["O", 0.4043, 0.9237, 0.9771], ["O", 0.2555, 0.5462, 0.5659], ["O", 0.7519, 0.5439, 0.3728], ["O", 0.8669, 0.1729, 0.5984], ["B", 0.0354, 0.605, 0.949], ["O", 0.9307, 0.4788, 0.2526], ["B", 0.6126, 0.4886, 0.8391], ["O", 0.2895, 0.2076, 0.4815], ["Al", 0.17, 0.1242, 0.4867], ["O", 0.2459, 0.8113, 0.5878], ["O", 0.9187, 0.3566, 0.4599], ["O", 0.8107, 0.0046, 0.7692], ["Al", 0.5097, 0.6165, 0.4667], ["O", 0.6322, 0.6839, 0.4402], ["Al", 0.7806, 0.4875, 0.2479], ["O", 0.178, 0.0012, 0.5737], ["B", 0.3258, 0.1945, 0.8789], ["Al", 0.9917, 0.4625, 0.3888], ["O", 0.2417, 0.1825, 0.7995], ["O", 0.2973, 0.3521, 0.6183], ["O", 0.5303, 0.5209, 0.5734], ["O", 0.1372, 0.0868, 0.9893], ["O", 0.756, 0.3419, 0.2626], ["O", 0.8491, 0.7827, 0.7389], ["O", 0.9228, 0.8894, 0.5879], ["O", 0.3805, 0.1059, 0.9196], ["O", 0.3012, 0.4398, 0.268], ["O", 0.387, 0.7482, 0.057], ["O", 0.0021, 0.0614, 0.7925], ["O", 0.4201, 0.7478, 0.7524], ["O", 0.7301, 0.5332, 0.1211], ["B", 0.4996, 0.5252, 0.6774], ["B", 0.3191, 0.3081, 0.5104], ["O", 0.113, 0.224, 0.6076], ["B", 0.6654, 0.8449, 0.0263], ["B", 0.8582, 0.8646, 0.1032], ["B", 0.3827, 0.636, 0.0416], ["O", 0.9175, 0.8244, 0.0163], ["O", 0.4377, 0.5475, 0.3601], ["O", 0.3886, 0.5105, 0.7147], ["B", 0.1774, 0.8954, 0.5541], ["B", 0.4275, 0.0047, 0.9037], ["O", 0.3443, 0.2974, 0.9211], ["O", 0.064, 0.7148, 0.9475], ["O", 0.9741, 0.7013, 0.6119], ["O", 0.5674, 0.5603, 0.7644], ["O", 0.6519, 0.5365, 0.9382], ["O", 0.2236, 0.634, 0.7997], ["O", 0.9082, 0.9044, 0.1982], ["O", 0.0297, 0.1653, 0.436], ["O", 0.7151, 0.2299, 0.4842], ["Al", 0.976, 0.2642, 0.5707], ["B", 0.5286, 0.9532, 0.7184], ["O", 0.0543, 0.1241, 0.2412], ["O", 0.7743, 0.1554, 0.0884], ["B", 0.7783, 0.1288, 0.9792], ["O", 0.0432, 0.796, 0.293], ["Al", 0.7502, 0.8618, 0.7981], ["O", 0.4015, 0.586, 0.9446], ["B", 0.972, 0.3335, 0.7949], ["Al", 0.8334, 0.2486, 0.1752], ["B", 0.9951, 0.1586, 0.33], ["Al", 0.2668, 0.6753, 0.5097], ["O", 0.1044, 0.8937, 0.014], ["O", 0.6868, 0.1161, 0.6421], ["O", 0.888, 0.1961, 0.3028], ["O", 0.195, 0.0459, 0.3561], ["O", 0.7457, 0.8679, 0.1039], ["Al", 0.6341, 0.2874, 0.9255], ["O", 0.924, 0.9199, 0.3915], ["B", 0.9136, 0.7899, 0.6495], ["O", 0.8737, 0.077, 0.94], ["B", 0.9248, 0.6464, 0.5237], ["B", 0.3764, 0.4571, 0.3656], ["B", 0.4157, 0.3246, 0.0081]]}, "structure_after_r2scan": {"lattice_angstrom": [[12.346, -0.101, -0.113], [-0.101, 11.753, 0.201], [-0.113, 0.201, 11.891]], "sites_fractional": [["Al", 0.4079, 0.8143, 0.6095], ["O", 0.9175, 0.3305, 0.0801], ["O", 0.9861, 0.5913, 0.4636], ["O", 0.4161, 0.7173, 0.4973], ["B", 0.1796, 0.4294, 0.2649], ["O", 0.1913, 0.7083, 0.3833], ["O", 0.2008, 0.4538, 0.7352], ["Al", 0.8103, 0.2937, 0.3953], ["O", 0.4867, 0.9366, 0.6055], ["B", 0.7178, 0.4948, 0.0104], ["B", 0.4716, 0.8246, 0.0181], ["O", 0.8946, 0.3506, 0.8739], ["O", 0.6191, 0.3818, 0.8098], ["Al", 0.3757, 0.6343, 0.8059], ["O", 0.3856, 0.3855, 0.1018], ["B", 0.1383, 0.0479, 0.2686], ["O", 0.6394, 0.958, 0.7311], ["O", 0.6933, 0.1566, 0.9076], ["O", 0.1657, 0.9868, 0.1773], ["O", 0.0854, 0.8392, 0.4878], ["O", 0.7486, 0.3744, 0.9942], ["B", 0.1679, 0.5483, 0.7981], ["O", 0.1362, 0.4218, 0.1606], ["B", 0.0227, 0.8069, 0.9997], ["O", 0.8132, 0.677, 0.501], ["B", 0.8963, 0.0567, 0.843], ["O", 0.566, 0.7889, 0.0687], ["O", 0.13, 0.4319, 0.3627], ["B", 0.341, 0.4723, 0.1501], ["O", 0.5268, 0.2997, 0.0087], ["Al", 0.004, 0.4532, 0.1247], ["B", 0.9771, 0.8874, 0.4989], ["O", 0.4649, 0.0223, 0.7818], ["Al", 0.1039, 0.1399, 0.871], ["B", 0.1056, 0.772, 0.3852], ["O", 0.0713, 0.5371, 0.8519], ["B", 0.7328, 0.6363, 0.4286], ["B", 0.2906, 0.4743, 0.647], ["O", 0.3347, 0.5828, 0.1213], ["O", 0.0722, 0.2849, 0.8325], ["B", 0.7587, 0.1913, 0.5791], ["B", 0.1281, 0.9929, 0.0678], ["B", 0.8612, 0.3531, 0.978], ["O", 0.6946, 0.8407, 0.9306], ["O", 0.9789, 0.5509, 0.0196], ["B", 0.7125, 0.052, 0.7227], ["O", 0.9582, 0.3569, 0.686], ["Al", 0.1822, 0.2989, 0.7172], ["O", 0.3722, 0.3767, 0.4412], ["B", 0.9533, 0.8708, 0.3006], ["O", 0.4688, 0.9272, 0.9618], ["O", 0.2599, 0.5486, 0.5608], ["O", 0.7562, 0.5486, 0.3618], ["O", 0.8647, 0.1722, 0.5938], ["B", 0.0344, 0.6051, 0.9359], ["O", 0.9362, 0.4869, 0.2479], ["B", 0.6189, 0.4943, 0.8275], ["O", 0.2838, 0.2022, 0.4875], ["Al", 0.1638, 0.1212, 0.4982], ["O", 0.2596, 0.8136, 0.5737], ["O", 0.9258, 0.3595, 0.4563], ["O", 0.8083, 0.0114, 0.7748], ["Al", 0.5124, 0.6162, 0.4534], ["O", 0.6343, 0.6825, 0.4292], ["Al", 0.7897, 0.4936, 0.239], ["O", 0.1678, 0.9937, 0.5875], ["B", 0.3234, 0.1912, 0.8915], ["Al", 0.9967, 0.4723, 0.3874], ["O", 0.2387, 0.182, 0.812], ["O", 0.2965, 0.35, 0.6205], ["O", 0.5244, 0.5169, 0.5643], ["O", 0.1339, 0.0904, 0.004], ["O", 0.7625, 0.3448, 0.259], ["O", 0.8299, 0.7817, 0.7416], ["O", 0.9285, 0.8843, 0.5984], ["O", 0.3765, 0.0983, 0.9332], ["O", 0.297, 0.4418, 0.2629], ["O", 0.381, 0.7581, 0.0304], ["O", 0.9962, 0.0652, 0.807], ["O", 0.4257, 0.7538, 0.7393], ["O", 0.7449, 0.5397, 0.1072], ["B", 0.4987, 0.5262, 0.6697], ["B", 0.3156, 0.3053, 0.5131], ["O", 0.1118, 0.222, 0.6145], ["B", 0.6698, 0.8158, 0.0382], ["B", 0.8553, 0.8422, 0.1169], ["B", 0.3795, 0.6408, 0.0289], ["O", 0.915, 0.8062, 0.0306], ["O", 0.4406, 0.5446, 0.3468], ["O", 0.3915, 0.5116, 0.7111], ["B", 0.1783, 0.8896, 0.5563], ["B", 0.4358, 0.0126, 0.8925], ["O", 0.345, 0.2961, 0.932], ["O", 0.0564, 0.7194, 0.9357], ["O", 0.9552, 0.6871, 0.6294], ["O", 0.5681, 0.5666, 0.7531], ["O", 0.6652, 0.5447, 0.9227], ["O", 0.2346, 0.6369, 0.8046], ["O", 0.8981, 0.8996, 0.207], ["O", 0.0277, 0.1636, 0.4437], ["O", 0.7147, 0.2482, 0.4891], ["Al", 0.9778, 0.2609, 0.5707], ["B", 0.5232, 0.9706, 0.7039], ["O", 0.0437, 0.1138, 0.25], ["O", 0.7641, 0.1504, 0.0947], ["B", 0.7707, 0.1249, 0.9852], ["O", 0.0315, 0.7887, 0.3011], ["Al", 0.7425, 0.867, 0.8034], ["O", 0.4142, 0.5855, 0.9403], ["B", 0.9757, 0.3349, 0.794], ["Al", 0.83, 0.2434, 0.1783], ["B", 0.9889, 0.1529, 0.3379], ["Al", 0.2763, 0.6782, 0.4969], ["O", 0.0918, 0.8936, 0.0201], ["O", 0.6873, 0.1419, 0.6593], ["O", 0.8845, 0.1915, 0.3101], ["O", 0.1843, 0.0391, 0.3701], ["O", 0.7468, 0.8217, 0.1223], ["Al", 0.635, 0.2885, 0.9227], ["O", 0.9298, 0.922, 0.4005], ["B", 0.9024, 0.7829, 0.6597], ["O", 0.8671, 0.0788, 0.9505], ["B", 0.9172, 0.6439, 0.5292], ["B", 0.3748, 0.4556, 0.3595], ["B", 0.4229, 0.3276, 0.012]]}, "run_times": ["r²SCAN and HSE06 on the channel's crystal in our DFT code (4 atoms): 11 s on 16 vCPUs (Intel Xeon).", "melt, quench and vibrations of the glass with PET-MAD, 6 runs (125 atoms): 2,327 to 3,425 s each on 4 vCPUs (AMD EPYC).", "r²SCAN relaxation of the glass in our DFT code, 6 runs (125 atoms): 206 to 721 s each on 16 vCPUs (AMD EPYC, Intel Xeon).", "levels of the glass in our DFT code, once with HSE06 and twice with dielectric-dependent PBE0, 6 runs (125 atoms): 221 to 334 s each on 16 vCPUs (AMD EPYC).", "melt and quench of the insulator on the channel with PET-MAD, 10 runs (312 atoms): 1,132 to 2,478 s each on 16 vCPUs (AMD EPYC, Intel Xeon).", "r²SCAN relaxation of the stack in our DFT code, 10 runs (402 atoms): 334 to 1,125 s each on 16 vCPUs (AMD EPYC, Intel Xeon)."]}